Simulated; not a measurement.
{"formula": "Cu2HfTe2Se", "space_group": "C2/m", "property": "point defect", "of": {"defect": "F on Se's site"}, "method": {"name": "r²SCAN supercell at one k-point, searched from several starting structures in PBEsol, corrected for its size, and set against HSE06's band edges", "program": "VASP 6.6.1, with our DFT code for the band edges and the permittivity, and pydefect 0.10.1 for the correction"}, "notes": ["Charges from +1 to −3 were calculated, in a supercell of 48 atoms whose images lie 10.8 Å apart. There, at one mean-value k-point, away from Γ, VASP relaxed 18 defect structures with PBEsol, and then, with r²SCAN, the best at each charge that the defect held. A relaxation stops, often at its first step in the second functional, once it is predicted to gain under 4 meV more in the first or 8 meV in the second, and that gain is counted. One that runs out of steps may have up to 50 meV left. The size correction (after Kumagai and Oba) uses a static permittivity of 11 to 20 by axis.", "F₂ is taken as no richer than at 1000 K and 1 bar, and all else is at 0 K.", "Only the nearest neighbours are listed, so longer bonds may be left out.", "The remaining notes are on the crystal's structure and ground state.", "r²SCAN puts Cu's and Ag's filled d levels too high, so such a compound's gap is typically 0.6 to 1.1 eV too narrow, and can close."], "caution": "Some of these results are doubtful; see the notes after them.", "values": {"host_band_gap_eV": 0.89, "stable_charges": [1, -1], "transition_levels": [{"charges": "+1/-1", "above_valence_band_eV": 0.69, "below_conduction_band_eV": 0.2}], "formation_energy_with_fermi_level_at_valence_band_top_eV": {"+1": 1.71, "0": 2.51, "-1": 3.09, "-2": 4.45}, "formation_energy_with_fermi_level_in_mid_gap_eV": 2.16, "growth_for_these_energies": {"favours_the_defect": "most", "chemical_potentials_from_elements_at_0_K_eV": {"F": -4.42, "Se": -0.99}, "in_equilibrium_with": ["the phases into which the crystal would decompose, in its place", "elemental Cu", "solid Cu₇Te₄ from OQMD", "solid HfSe₂ from the Materials Project", "solid Cu₂HfTe₃ from the Materials Project", "solid HfF₄ from the Materials Project"]}}, "structure": {"cell": {"a": 19.885, "b": 4.021, "c": 7.238, "beta": 98.39}, "sites": [["Cu", "4i", 0.0451, 0, 0.1569], ["Cu", "4i", 0.287, 0, 0.5761], ["Hf", "4i", 0.3579, 0, 0.9488], ["Te", "4i", 0.2498, 0, 0.2166], ["Te", "4i", 0.419, 0, 0.6294], ["Se", "4i", 0.083, 0, 0.854]], "relaxed_in": "r²SCAN", "starting_structure": "a calculated one from the Open Quantum Materials Database"}, "ground_state": {"method": "r²SCAN", "program": "our DFT code", "energy_above_hull_meV_per_atom": 14, "magnetic_order": "none"}, "notes_on_the_results": {"notes": ["Aligned by the mean electrostatic potential, HSE06's valence-band top lies 0.31 eV below r²SCAN's, and its conduction-band bottom 0.09 eV above r²SCAN's, whose gap is 0.49 eV with the supercell's settings. These values leave out spin–orbit coupling, which narrows the ground state's gap by 0.09 eV. Unless it is said below, a deep level stays put while those edges move, so its depth changes by that edge's shift.", "The level (+1/−1) takes more than one electron at once (negative U), and there the charge 0 lies 0.11 eV higher.", "At a charge of +1, it has 2 Hf at 2.14 Å, where Se had 2 Cu at 2.42 to 2.54 Å and 2 Hf at 2.64 Å (of which 2 Cu are now 2.81 to 3.53 Å away), and lies 0.8 Å off the site. At a charge of −1, it has 2 Hf at 2.13 Å, where Se had 2 Cu at 2.42 to 2.54 Å and 2 Hf at 2.64 Å (of which 2 Cu are now 3.02 to 3.49 Å away), and lies 1.0 Å off the site.", "These energies put the crystal 14 meV per atom above its competing phases of other formulas, which is within the functional's error, so it is taken as level with them, which narrows the chemical potentials' range or fixes them.", "The following capture's numbers are only for information, and aren't settled, since its level may in truth be shallow. At a charge of −1 the defect can capture a hole from the valence-band top, which frees 0.58 eV. The atoms then move, by 4.9 amu^½ Å in mass-weighted distance, and give 0.28 eV to phonons, so the emission peaks at 0.30 eV. Of that relaxation, 0.03 eV is the correction for the cell's size, mostly for the ions' polarisation beyond it. The motion and its forces are only those within the cell. By the forces that set off that motion, the phonons' mean energy is 15 meV, and so the Huang–Rhys factor is 18. That makes the band 0.15 eV wide at half its height in the cold, and 0.29 eV at 300 K. The two states' parabolas cross 0.08 eV up, which is the classical barrier to capture without light. Any error in HSE06's gap passes into these energies. This capture is at the level (0/−1), 0.58 eV above the valence-band top and 0.31 eV below the conduction-band bottom. That isn't among the levels above, since the state at a charge of 0 misses being stable by 0.11 eV where it comes nearest. In that state, with one unpaired electron and 37% of the atoms' spin on two Hf, it has 2 Hf at 2.13 Å, where Se had 2 Cu at 2.42 to 2.54 Å and 2 Hf at 2.64 Å (of which 2 Cu are now 2.89 to 3.55 Å away), and lies 0.9 Å off the site.", "With the Fermi level at the valence-band top, the formation energy is 6.32 eV at a charge of −3. By these runs that charge is never stable, and in a larger cell the defect may not keep it."], "on_the_method": {"known_error": "Twenty donors' levels were 0.15 eV from measured ones on average, but the seven deeper than 0.1 eV were 0.4 off and the worst 1.4; formation energies were 0.5 eV off for Schottky and Frenkel pairs, nearly all in halides, and a like calculation of neutral oxygen vacancies was 0.8 eV off."}}, "run_times": {"this_property": ["Our DFT code, r²SCAN single point (12 atoms, 36 k-points): 14 s on 4 vCPUs (AMD EPYC).", "Our DFT code, HSE06 single point with band energies (12 atoms, 64 k-points, bands at 4 k-points): 6.8 min on 16 vCPUs (AMD EPYC).", "Our DFT code, HSE06 single point (12 atoms, 64 k-points): 3.2 min on 16 vCPUs (AMD EPYC).", "Our DFT code, r²SCAN single point with band energies (12 atoms, 80 k-points, bands at 4 k-points): 19 s on 4 vCPUs (AMD EPYC).", "Our DFT code, r²SCAN DFPT Γ-point phonons, permittivity and Born charges with their ground state (12 atoms, 135 k-points, 375-point k-mesh for the density and further k-points of its own for the field's response): 5.8 min on 16 vCPUs (AMD EPYC).", "pydefect, finite-size charge corrections, 20 runs: 2 to 3 s each on 4 vCPUs, summing to 46 s.", "Its runs, timed or not, include those on the perfect crystal, and any on an element, but not those behind its hull of competing phases."]}}